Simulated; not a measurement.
{"series": "H beside Sn on the Ga site of amorphous InGa₃Zn₂O₈ in a stack of amorphous Al₂O₃ on amorphous InGa₃Zn₂O₈, by its depth at interface 1, amorphous InGa₃Zn₂O₈ under amorphous Al₂O₃", "what_changes": "its depth, and with it the local bonds and strain, which differ from site to site", "about": "These values are gathered from the members' own records, and the series may have further members that aren't given here. A pair of members is compared in the methods that have both. The methods disagree on it if two put it in opposite orders, each by more than any stated margin, and it's otherwise too close to tell if one is within that margin. Signs are counted likewise. A percentage is null where the mean size is within the margin. Agreement between methods doesn't show that they're right.", "quantities": [{"quantity": "the binding energy against the free atoms or radicals, in eV, with the Fermi level at mid-gap in amorphous InGa₃Zn₂O₈", "methods_and_checks": ["Plane-wave PAW DFT, with waves that fade out about a cutoff of 510 eV and end at 561, the one k-point (¼, ¼, ¼) and 0.01 eV of Gaussian smearing. The meta-GGA r²SCAN and the screened hybrid HSE06 each relaxed all the atoms, at a fixed lattice. The learned potential PET-MAD proposed the forms. Each defect is in its lowest held charge, and a group such as OH is whole unless a note says otherwise. A layer's band edges are calculated apart, in the same functional on a k-mesh, and lined up by the potential at its inner atoms. They are the bulk material's, and lack a thin layer's confinement, though a monolayer's are those of the lone sheet. A crystal's have r²SCAN's shift from spin–orbit coupling, which nothing else has, and a glass's lie in the tails of its bands. Against 10 measured activation energies of H₂'s reaction with dangling bonds and of the H's loss, with zero-point terms, HSE06 was 0.35 eV off on average (16% of their size). That missed our marks, but beat predicting no change between like cases. The others' mean misses were: HISS 0.36 eV (17%), r²SCAN 0.39 eV (18%). At the Si and Ge of a channel, its barriers counted from H₂ in the gas were on average 0.33 eV too low (21%), and its energies to free an H atom 0.48 eV too high (18%). Some of the measured barriers count from H₂ dissolved in the oxide, which could move that first error by 0.1 eV (6%) either way. Those are all in Si, SiGe, SiC or SiO₂, and no other material's, passivant's or step's energy was checked. r²SCAN's anharmonic X–H stretches were on average 2.6% from 12 measured ones, some of them on free surfaces. That failed our check, as it did no better between like cases than predicting no change. Against 10 measured levels of dangling bonds at Si and SiC under SiO₂, HSE06 was 0.58 eV off on average (28% of the gap). That failed our check, as it did no better between like cases than predicting no change. On Si its +1/0 levels were on average 0.31 eV too low (28%), and its 0/−1 levels 0.13 eV too high (12%). On SiC those of a C adatom over a second-layer C, which may not be the measured centre, were 2.01 eV too high (62%). Against 46 measured levels of main-group defects in bulk crystals, placed in the middle of such stacks' channels, HSE06 gave a value for 43, and was 0.13 eV off on average (7% of the gap). That missed our marks, but beat predicting no change between like cases. Against 24 measured levels of transition metals placed likewise, HSE06 was 0.18 eV off on average (13% of the gap). That passed our check. Against 9 measured levels in insulators, which are less surely assigned, HSE06 gave a value for 7, and was 0.54 eV off on average (8% of the insulator's calculated gap), mostly too low. That missed our marks, but beat predicting no change between like cases. Against 36 measured valence offsets at insulators, HSE06 was 0.73 eV off on average (36% of their size), mostly too low. That missed our marks, but beat predicting no change between like cases. HSE06's isotropic hyperfine couplings were a median of 22% from 9 measured ones. That missed our marks, but beat predicting no change between like cases."], "members": [{"member": "at a depth of 0.7 Å (Ga14, which was bonded to four O)", "note": "At mid-gap HSE06 has the charge +1 when bare, and +2 with the passivant. Bare: In HSE06 these atoms have left their sites in the clean stack, by up to 1.5 Å: in charge −1, Zn59. The energies and levels of such a charge include that rearrangement. With the passivant: In charge +2 the atoms ended in different forms in HSE06 and r²SCAN, so part of their difference is one of structure. With the passivant: In HSE06 the far atoms' potential fits the model of charge +2 poorly, so its correction is less sure.", "HSE06": 4.38, "HISS": 4.46, "r²SCAN": 3.79}, {"member": "at a depth of 2.2 Å (Ga3, which was bonded to four O)", "note": "At mid-gap HSE06 has the charge +1 when bare, and +2 with the passivant.", "HSE06": 3.91, "HISS": 4.04, "r²SCAN": 3.58}, {"member": "at a depth of 6.3 Å (Ga29, which was bonded to four O)", "note": "At mid-gap HSE06 has the charge +1 when bare, and +2 with the passivant. With the passivant: In HSE06 these atoms have left their sites in the clean stack, by up to 2.0 Å: in charge +2, In21. The energies and levels of such a charge include that rearrangement.", "HSE06": 4.28, "HISS": 4.5, "r²SCAN": 3.94}], "agreement": {"margin": 0.05, "all methods": {"on_each_member's_sign": {"agree": 3, "disagree": 0}, "on_each_pair's_order": {"agree": 2, "disagree": 1}}, "HISS against HSE06": {"on_each_member's_sign": {"agree": 3, "disagree": 0}, "on_each_pair's_order": {"agree": 2, "disagree": 0, "too_close_to_tell": 1}, "mean_difference": 0.143, "mean_absolute_difference_as_percent_of_the_mean_size": 3.4, "mean_absolute_difference_in_changes_between_members_as_percent_of_their_mean_size": 29.8}, "r²SCAN against HSE06": {"on_each_member's_sign": {"agree": 3, "disagree": 0}, "on_each_pair's_order": {"agree": 2, "disagree": 1}, "mean_difference": -0.42, "mean_absolute_difference_as_percent_of_the_mean_size": 10.0, "mean_absolute_difference_in_changes_between_members_as_percent_of_their_mean_size": 55.3}}}, {"quantity": "the energy that passivation takes up, in eV, with atoms exchanged with their elements and the Fermi level at mid-gap in amorphous InGa₃Zn₂O₈"}, {"quantity": "the level +2/+1 with the passivant, in eV over the valence edge of amorphous InGa₃Zn₂O₈", "methods_and_checks": ["Plane-wave PAW DFT, with waves that fade out about a cutoff of 510 eV and end at 561, the one k-point (¼, ¼, ¼) and 0.01 eV of Gaussian smearing. The meta-GGA r²SCAN and the screened hybrid HSE06 each relaxed all the atoms, at a fixed lattice. The learned potential PET-MAD proposed the forms. Each defect is in its lowest held charge, and a group such as OH is whole unless a note says otherwise. A layer's band edges are calculated apart, in the same functional on a k-mesh, and lined up by the potential at its inner atoms. They are the bulk material's, and lack a thin layer's confinement, though a monolayer's are those of the lone sheet. A crystal's have r²SCAN's shift from spin–orbit coupling, which nothing else has, and a glass's lie in the tails of its bands. Against 10 measured activation energies of H₂'s reaction with dangling bonds and of the H's loss, with zero-point terms, HSE06 was 0.35 eV off on average (16% of their size). That missed our marks, but beat predicting no change between like cases. The others' mean misses were: HISS 0.36 eV (17%), r²SCAN 0.39 eV (18%). At the Si and Ge of a channel, its barriers counted from H₂ in the gas were on average 0.33 eV too low (21%), and its energies to free an H atom 0.48 eV too high (18%). Some of the measured barriers count from H₂ dissolved in the oxide, which could move that first error by 0.1 eV (6%) either way. Those are all in Si, SiGe, SiC or SiO₂, and no other material's, passivant's or step's energy was checked. r²SCAN's anharmonic X–H stretches were on average 2.6% from 12 measured ones, some of them on free surfaces. That failed our check, as it did no better between like cases than predicting no change. Against 10 measured levels of dangling bonds at Si and SiC under SiO₂, HSE06 was 0.58 eV off on average (28% of the gap). That failed our check, as it did no better between like cases than predicting no change. On Si its +1/0 levels were on average 0.31 eV too low (28%), and its 0/−1 levels 0.13 eV too high (12%). On SiC those of a C adatom over a second-layer C, which may not be the measured centre, were 2.01 eV too high (62%). Against 46 measured levels of main-group defects in bulk crystals, placed in the middle of such stacks' channels, HSE06 gave a value for 43, and was 0.13 eV off on average (7% of the gap). That missed our marks, but beat predicting no change between like cases. Against 24 measured levels of transition metals placed likewise, HSE06 was 0.18 eV off on average (13% of the gap). That passed our check. Against 9 measured levels in insulators, which are less surely assigned, HSE06 gave a value for 7, and was 0.54 eV off on average (8% of the insulator's calculated gap), mostly too low. That missed our marks, but beat predicting no change between like cases. Against 36 measured valence offsets at insulators, HSE06 was 0.73 eV off on average (36% of their size), mostly too low. That missed our marks, but beat predicting no change between like cases. HSE06's isotropic hyperfine couplings were a median of 22% from 9 measured ones. That missed our marks, but beat predicting no change between like cases."], "members": [{"member": "at a depth of 0.7 Å (Ga14, which was bonded to four O)", "note": "In HSE06 these two charges are never the lowest together. Bare: In HSE06 these atoms have left their sites in the clean stack, by up to 1.5 Å: in charge −1, Zn59. The energies and levels of such a charge include that rearrangement. With the passivant: In charge +2 the atoms ended in different forms in HSE06 and r²SCAN, so part of their difference is one of structure. With the passivant: In HSE06 the far atoms' potential fits the model of charge +2 poorly, so its correction is less sure.", "HSE06": 3.53, "HISS": 4.16, "TASK": 2.25, "r²SCAN": 2.27}, {"member": "at a depth of 6.3 Å (Ga29, which was bonded to four O)", "note": "In HSE06 these two charges are never the lowest together. With the passivant: In HSE06 these atoms have left their sites in the clean stack, by up to 2.0 Å: in charge +2, In21. The energies and levels of such a charge include that rearrangement.", "HSE06": 4.56, "HISS": 5.18, "TASK": 3.97, "r²SCAN": 3.64}], "agreement": {"margin": 0.05, "HISS against HSE06": {"on_each_member's_sign": {"agree": 2, "disagree": 0}, "on_each_pair's_order": {"agree": 1, "disagree": 0}, "mean_difference": 0.625, "mean_absolute_difference_as_percent_of_the_mean_size": 15.5, "mean_absolute_difference_in_changes_between_members_as_percent_of_their_mean_size": 1.0}, "TASK against HSE06": {"on_each_member's_sign": {"agree": 2, "disagree": 0}, "on_each_pair's_order": {"agree": 1, "disagree": 0}, "mean_difference": -0.935, "mean_absolute_difference_as_percent_of_the_mean_size": 23.1, "mean_absolute_difference_in_changes_between_members_as_percent_of_their_mean_size": 67.0}, "r²SCAN against HSE06": {"on_each_member's_sign": {"agree": 2, "disagree": 0}, "on_each_pair's_order": {"agree": 1, "disagree": 0}, "mean_difference": -1.09, "mean_absolute_difference_as_percent_of_the_mean_size": 26.9, "mean_absolute_difference_in_changes_between_members_as_percent_of_their_mean_size": 33.0}}}, {"quantity": "the level +2/0 with the passivant, in eV over the valence edge of amorphous InGa₃Zn₂O₈", "methods_and_checks": ["Plane-wave PAW DFT, with waves that fade out about a cutoff of 510 eV and end at 561, the one k-point (¼, ¼, ¼) and 0.01 eV of Gaussian smearing. The meta-GGA r²SCAN and the screened hybrid HSE06 each relaxed all the atoms, at a fixed lattice. The learned potential PET-MAD proposed the forms. Each defect is in its lowest held charge, and a group such as OH is whole unless a note says otherwise. A layer's band edges are calculated apart, in the same functional on a k-mesh, and lined up by the potential at its inner atoms. They are the bulk material's, and lack a thin layer's confinement, though a monolayer's are those of the lone sheet. A crystal's have r²SCAN's shift from spin–orbit coupling, which nothing else has, and a glass's lie in the tails of its bands. Against 10 measured activation energies of H₂'s reaction with dangling bonds and of the H's loss, with zero-point terms, HSE06 was 0.35 eV off on average (16% of their size). That missed our marks, but beat predicting no change between like cases. The others' mean misses were: HISS 0.36 eV (17%), r²SCAN 0.39 eV (18%). At the Si and Ge of a channel, its barriers counted from H₂ in the gas were on average 0.33 eV too low (21%), and its energies to free an H atom 0.48 eV too high (18%). Some of the measured barriers count from H₂ dissolved in the oxide, which could move that first error by 0.1 eV (6%) either way. Those are all in Si, SiGe, SiC or SiO₂, and no other material's, passivant's or step's energy was checked. r²SCAN's anharmonic X–H stretches were on average 2.6% from 12 measured ones, some of them on free surfaces. That failed our check, as it did no better between like cases than predicting no change. Against 10 measured levels of dangling bonds at Si and SiC under SiO₂, HSE06 was 0.58 eV off on average (28% of the gap). That failed our check, as it did no better between like cases than predicting no change. On Si its +1/0 levels were on average 0.31 eV too low (28%), and its 0/−1 levels 0.13 eV too high (12%). On SiC those of a C adatom over a second-layer C, which may not be the measured centre, were 2.01 eV too high (62%). Against 46 measured levels of main-group defects in bulk crystals, placed in the middle of such stacks' channels, HSE06 gave a value for 43, and was 0.13 eV off on average (7% of the gap). That missed our marks, but beat predicting no change between like cases. Against 24 measured levels of transition metals placed likewise, HSE06 was 0.18 eV off on average (13% of the gap). That passed our check. Against 9 measured levels in insulators, which are less surely assigned, HSE06 gave a value for 7, and was 0.54 eV off on average (8% of the insulator's calculated gap), mostly too low. That missed our marks, but beat predicting no change between like cases. Against 36 measured valence offsets at insulators, HSE06 was 0.73 eV off on average (36% of their size), mostly too low. That missed our marks, but beat predicting no change between like cases. HSE06's isotropic hyperfine couplings were a median of 22% from 9 measured ones. That missed our marks, but beat predicting no change between like cases."], "members": [{"member": "at a depth of 0.7 Å (Ga14, which was bonded to four O)", "note": "Bare: In HSE06 these atoms have left their sites in the clean stack, by up to 1.5 Å: in charge −1, Zn59. The energies and levels of such a charge include that rearrangement. With the passivant: In charge +2 the atoms ended in different forms in HSE06 and r²SCAN, so part of their difference is one of structure. With the passivant: In HSE06 the far atoms' potential fits the model of charge +2 poorly, so its correction is less sure.", "HSE06": 2.76, "HISS": 3.39, "TASK": 1.68, "r²SCAN": 1.7}, {"member": "at a depth of 6.3 Å (Ga29, which was bonded to four O)", "note": "With the passivant: In HSE06 these atoms have left their sites in the clean stack, by up to 2.0 Å: in charge +2, In21. The energies and levels of such a charge include that rearrangement.", "HSE06": 3.37, "HISS": 3.94, "TASK": 2.76, "r²SCAN": 2.51}], "agreement": {"margin": 0.05, "HISS against HSE06": {"on_each_member's_sign": {"agree": 2, "disagree": 0}, "on_each_pair's_order": {"agree": 1, "disagree": 0}, "mean_difference": 0.6, "mean_absolute_difference_as_percent_of_the_mean_size": 19.6, "mean_absolute_difference_in_changes_between_members_as_percent_of_their_mean_size": 9.8}, "TASK against HSE06": {"on_each_member's_sign": {"agree": 2, "disagree": 0}, "on_each_pair's_order": {"agree": 1, "disagree": 0}, "mean_difference": -0.845, "mean_absolute_difference_as_percent_of_the_mean_size": 27.6, "mean_absolute_difference_in_changes_between_members_as_percent_of_their_mean_size": 77.0}, "r²SCAN against HSE06": {"on_each_member's_sign": {"agree": 2, "disagree": 0}, "on_each_pair's_order": {"agree": 1, "disagree": 0}, "mean_difference": -0.96, "mean_absolute_difference_as_percent_of_the_mean_size": 31.3, "mean_absolute_difference_in_changes_between_members_as_percent_of_their_mean_size": 32.8}}}, {"quantity": "the level +1/0 with the passivant, in eV over the valence edge of amorphous InGa₃Zn₂O₈", "methods_and_checks": ["Plane-wave PAW DFT, with waves that fade out about a cutoff of 510 eV and end at 561, the one k-point (¼, ¼, ¼) and 0.01 eV of Gaussian smearing. The meta-GGA r²SCAN and the screened hybrid HSE06 each relaxed all the atoms, at a fixed lattice. The learned potential PET-MAD proposed the forms. Each defect is in its lowest held charge, and a group such as OH is whole unless a note says otherwise. A layer's band edges are calculated apart, in the same functional on a k-mesh, and lined up by the potential at its inner atoms. They are the bulk material's, and lack a thin layer's confinement, though a monolayer's are those of the lone sheet. A crystal's have r²SCAN's shift from spin–orbit coupling, which nothing else has, and a glass's lie in the tails of its bands. Against 10 measured activation energies of H₂'s reaction with dangling bonds and of the H's loss, with zero-point terms, HSE06 was 0.35 eV off on average (16% of their size). That missed our marks, but beat predicting no change between like cases. The others' mean misses were: HISS 0.36 eV (17%), r²SCAN 0.39 eV (18%). At the Si and Ge of a channel, its barriers counted from H₂ in the gas were on average 0.33 eV too low (21%), and its energies to free an H atom 0.48 eV too high (18%). Some of the measured barriers count from H₂ dissolved in the oxide, which could move that first error by 0.1 eV (6%) either way. Those are all in Si, SiGe, SiC or SiO₂, and no other material's, passivant's or step's energy was checked. r²SCAN's anharmonic X–H stretches were on average 2.6% from 12 measured ones, some of them on free surfaces. That failed our check, as it did no better between like cases than predicting no change. Against 10 measured levels of dangling bonds at Si and SiC under SiO₂, HSE06 was 0.58 eV off on average (28% of the gap). That failed our check, as it did no better between like cases than predicting no change. On Si its +1/0 levels were on average 0.31 eV too low (28%), and its 0/−1 levels 0.13 eV too high (12%). On SiC those of a C adatom over a second-layer C, which may not be the measured centre, were 2.01 eV too high (62%). Against 46 measured levels of main-group defects in bulk crystals, placed in the middle of such stacks' channels, HSE06 gave a value for 43, and was 0.13 eV off on average (7% of the gap). That missed our marks, but beat predicting no change between like cases. Against 24 measured levels of transition metals placed likewise, HSE06 was 0.18 eV off on average (13% of the gap). That passed our check. Against 9 measured levels in insulators, which are less surely assigned, HSE06 gave a value for 7, and was 0.54 eV off on average (8% of the insulator's calculated gap), mostly too low. That missed our marks, but beat predicting no change between like cases. Against 36 measured valence offsets at insulators, HSE06 was 0.73 eV off on average (36% of their size), mostly too low. That missed our marks, but beat predicting no change between like cases. HSE06's isotropic hyperfine couplings were a median of 22% from 9 measured ones. That missed our marks, but beat predicting no change between like cases."], "members": [{"member": "at a depth of 0.7 Å (Ga14, which was bonded to four O)", "note": "In HSE06 these two charges are never the lowest together. Bare: In HSE06 these atoms have left their sites in the clean stack, by up to 1.5 Å: in charge −1, Zn59. The energies and levels of such a charge include that rearrangement. With the passivant: In charge +2 the atoms ended in different forms in HSE06 and r²SCAN, so part of their difference is one of structure. With the passivant: In HSE06 the far atoms' potential fits the model of charge +2 poorly, so its correction is less sure.", "HSE06": 1.99, "HISS": 2.62, "TASK": 1.11, "r²SCAN": 1.13}, {"member": "at a depth of 6.3 Å (Ga29, which was bonded to four O)", "note": "In HSE06 these two charges are never the lowest together. With the passivant: In HSE06 these atoms have left their sites in the clean stack, by up to 2.0 Å: in charge +2, In21. The energies and levels of such a charge include that rearrangement.", "HSE06": 2.17, "HISS": 2.7, "TASK": 1.55, "r²SCAN": 1.37}], "agreement": {"margin": 0.05, "HISS against HSE06": {"on_each_member's_sign": {"agree": 2, "disagree": 0}, "on_each_pair's_order": {"agree": 1, "disagree": 0}, "mean_difference": 0.58, "mean_absolute_difference_as_percent_of_the_mean_size": 27.9, "mean_absolute_difference_in_changes_between_members_as_percent_of_their_mean_size": 55.6}, "TASK against HSE06": {"on_each_member's_sign": {"agree": 2, "disagree": 0}, "on_each_pair's_order": {"agree": 1, "disagree": 0}, "mean_difference": -0.75, "mean_absolute_difference_as_percent_of_the_mean_size": 36.1, "mean_absolute_difference_in_changes_between_members_as_percent_of_their_mean_size": 144.4}, "r²SCAN against HSE06": {"on_each_member's_sign": {"agree": 2, "disagree": 0}, "on_each_pair's_order": {"agree": 1, "disagree": 0}, "mean_difference": -0.83, "mean_absolute_difference_as_percent_of_the_mean_size": 39.9, "mean_absolute_difference_in_changes_between_members_as_percent_of_their_mean_size": 33.3}}}]}